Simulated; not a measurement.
{"formula": "C11H19ClNNbOSi", "space_group": "P-1", "property": "spin–orbit splittings at the band edges", "method": {"name": "r²SCAN with spin–orbit coupling", "program": "dft", "known_error": "In our tests on 11 semiconductors with no atom heavier than tellurium, r²SCAN's split-off energies were typically 5% under the measured ones (in Carrier and Wei, arXiv:cond-mat/0403409), while its gaps are usually too narrow, and its spin splittings have had only one test against measurement (Sakano et al., arXiv:1205.3005)."}, "notes": ["The bands, and so the gap, were made self-consistent with spin–orbit coupling, with no atom moved.", "The crystal has an inversion, which with time reversal keeps every level twofold, so no band's spins are split.", "Coordinates of k are in the reciprocal axes of the conventional cell.", "The remaining notes are on the crystal's structure and ground state.", "In a crystal of molecules, the gap in r²SCAN+rVV10 was typically 35 to 45% narrower than by G₀W₀ in our tests."], "values": {"r²SCAN_gap_without_the_coupling_eV": 3.25, "r²SCAN_gap_with_the_coupling_eV": 3.25, "valence_top_at": "zone-boundary point k = (0, 0.5, 0)", "conduction_bottom_at": "near k = (0.08, −0.33, 0.42)", "valence_spin_splitting_meV": 0, "valence_spin_splitting_coefficient_α_eV_Å": 0, "conduction_spin_splitting_meV": 0, "conduction_spin_splitting_coefficient_α_eV_Å": 0}, "structure": {"cell": {"a": 7.224, "b": 8.712, "c": 11.519, "alpha": 77.77, "beta": 80.74, "gamma": 82.35}, "sites": [["N", "2i", 0.1602, 0.2509, 0.2121], ["H", "2i", 0.0263, 0.9804, 0.6029], ["H", "2i", 0.06, 0.1349, 0.039], ["H", "2i", 0.0719, -0.0157, 0.168], ["H", "2i", 0.1039, 0.6091, 0.0248], ["H", "2i", 0.189, 0.2741, 0.8326], ["H", "2i", 0.2282, 0.9778, 0.6702], ["H", "2i", 0.2415, 0.9765, 0.0397], ["H", "2i", 0.2508, 0.9834, 0.5147], ["H", "2i", 0.285, 0.5982, 0.3682], ["H", "2i", 0.3133, 0.3401, 0.9878], ["H", "2i", 0.3221, 0.9611, 0.2959], ["H", "2i", 0.3711, 0.4407, 0.546], ["H", "2i", 0.3979, 0.5317, 0.1502], ["H", "2i", 0.4492, 0.2538, 0.6257], ["H", "2i", 0.4681, 0.2874, 0.4675], ["H", "2i", 0.5023, 0.3043, 0.0743], ["H", "2i", 0.4823, 0.174, 0.9798], ["H", "2i", 0.4881, 0.1028, 0.266], ["H", "2i", 0.5069, 0.9597, 0.1744], ["Nb", "2i", 0.0291, 0.4022, 0.2794], ["Si", "2i", 0.1411, 0.2465, 0.5648], ["C", "2i", 0.0076, 0.6866, 0.3036], ["C", "2i", 0.0491, 0.3127, 0.809], ["C", "2i", 0.1042, 0.6243, 0.1156], ["C", "2i", 0.1558, 0.0556, 0.0941], ["C", "2i", 0.1623, 0.0275, 0.5895], ["C", "2i", 0.1996, 0.62, 0.2963], ["C", "2i", 0.2595, 0.5834, 0.1812], ["C", "2i", 0.2815, 0.1489, 0.1427], ["C", "2i", 0.3791, 0.3141, 0.5486], ["C", "2i", 0.402, 0.2482, 0.0398], ["C", "2i", 0.4079, 0.0359, 0.2251], ["O", "2i", 0.0338, 0.3292, 0.4481], ["Cl", "2i", 0.2816, 0.6175, 0.7587]], "relaxed_in": "r²SCAN+rVV10", "starting_structure": "a measured one from the Crystallography Open Database"}, "ground_state": {"method": "r²SCAN+rVV10", "program": "dft", "energy_above_hull_meV_per_atom": 133, "magnetic_order": "none"}, "notes_on_the_results": {"notes": ["Without the coupling, neither edge is a threefold level that lies clear of the other bands, so no split-off energy is given.", "The remaining notes are on the crystal's structure and ground state.", "Its volume ends 7% smaller than in the measured structure from which it began. The calculation leaves out thermal and zero-point expansion."]}, "run_times": {"this_property": ["r²SCAN single point, 2 runs (70 atoms): 13 s (18 k-points) and 21 s (60 k-points) on 16 vCPUs.", "r²SCAN single point with band energies, 3 runs (70 atoms, 18 k-points): from 21 s (bands at 53 k-points) to 29 s (bands at 95 k-points) on 16 vCPUs (AMD EPYC), summing to 71 s.", "r²SCAN+SOC single point with band energies (70 atoms, 18 k-points, with a search for the band edges over many further k-points): 25 s on 16 vCPUs (AMD EPYC).", "Together these used 35 vCPU-minutes."]}}